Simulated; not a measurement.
{"formula": "Ta4Fe7Ge6", "space_group": "Im-3m", "property": "orbital make-up of the electronic states", "method": {"name": "r²SCAN, with Löwdin's projections of the states", "program": "our DFT code", "known_error": "In our tests on 61 crystals, our DFT code and VASP agreed within 0.05 eV on a centre and 1 point on a share nine times in ten, but another choice of orbitals often changes a share by 10 to 60% of itself, and typically moves a centre by 0.1 eV, or by 0.3 for an early metal's d and 0.7 for a metal's p."}, "notes": ["Our DFT code projects the states on free atoms' orbitals, made orthogonal by Löwdin's method, and our own script averages over energy, so counts and shares are approximate.", "A shell's centre is the mean energy of the middle 80% of its filled states, over all its element's atoms, and its marks are the means around their 10% and 90% points. Its count includes its share of the bonds, so a formally empty shell has one too.", "Energies are from the Fermi level, and states are counted down to −12 eV, or −17 for Ta 5d, Ge 4s and Ge 4p. A shell may have gaps between its marks, so its centre is a mean and needn't be a level. Weight in a distant band can pull a mark far out, and the centre too.", "Densities of states are of both spins, and are converged to about 5%, except beside narrow peaks and in dips. Those at the Fermi level are averaged over about 0.1 eV, so beside a steep edge they take in its tail.", "The rest of the states lies in shells that aren't named, such as most elements' outer s, or in no orbital, as between the atoms. Most metals' empty p shells aren't projected on, so their neighbours' counts and shares take in part of that weight.", "These states are calculated without spin–orbit coupling, which would split Ta 5d.", "The remaining notes are on the crystal's structure and ground state.", "r²SCAN puts the magnetic metals Cr, Fe and Co too low in energy beside many of their compounds, so one that has been made can seem unstable, most of all where that element is among its competing phases.", "r²SCAN can give a metal moments that are too large, or that the real one lacks, and can choose the wrong order."], "caution": "The crystal's structure or ground state is in some doubt; see the notes after the results.", "values": {"filled_shells": {"Ta 5d": {"electrons_per_atom": 4.1, "centre_eV": -3.09, "lower_mark_eV": -6.9, "upper_mark_eV": -0.9}, "Fe 3d": {"electrons_per_atom": 6.9, "centre_eV": -2.45, "lower_mark_eV": -4.6, "upper_mark_eV": -0.7}, "Ge 4s": {"electrons_per_atom": 1.4, "centre_eV": -9.94, "lower_mark_eV": -11.8, "upper_mark_eV": -5.2}, "Ge 4p": {"electrons_per_atom": 3.1, "centre_eV": -4.36, "lower_mark_eV": -7.4, "upper_mark_eV": -1.7}}, "states_at_the_fermi_level_per_eV_per_atom": 0.41, "mean_states_per_eV_per_atom_in_ranges_from_the_fermi_level": {"−1.5 to 0 eV": 0.71, "−0.3 to 0 eV": 0.49, "0 to 0.3 eV": 0.47, "0 to 1.5 eV": 0.7}, "shares_at_the_fermi_level_percent": {"Fe 3d": 58, "Ta 5d": 25, "Ge 4p": 10, "Ge 4s": 1, "the rest": 5}, "states_at_the_fermi_level_per_eV_per_atom_of_its_element": {"Ta 5d": 0.44, "Fe 3d": 0.58, "Ge 4s": 0.009, "Ge 4p": 0.12}}, "structure": {"cell": {"a": 7.771}, "sites": [["Ta", "8c", 0.25, 0.25, 0.25], ["Fe", "2a", 0, 0, 0], ["Fe", "12d", 0.25, 0, 0.5], ["Ge", "12e", 0.3086, 0, 0]], "relaxed_in": "r²SCAN", "starting_structure": "a calculated one from the Alexandria database"}, "ground_state": {"method": "r²SCAN", "program": "our DFT code", "energy_above_hull_meV_per_atom": 105, "magnetic_order": "antiferromagnetic"}, "notes_on_the_results": {"notes": ["Within 1.5 eV of the Fermi level the density of states, per eV and atom and averaged over about 0.1 eV, is highest (1.10) at −0.80 eV. Within 1.5 eV of the Fermi level it is lowest (0.41) at the Fermi level.", "The remaining notes are on the crystal's structure and ground state.", "A non-collinear magnetic order, of which none was calculated, is likely to be lower.", "In its magnetic order, a distortion strains the crystal by up to 0.8% and shifts atoms by up to 0.01 Å, which is averaged out in the structure that is given."]}, "run_times": {"this_property": ["Our DFT code, r²SCAN single point with density of states (34 atoms, 5×5×5 k-mesh, 9×9×9 k-mesh for the density of states, spin-polarised): 15 min on 16 vCPUs (Intel Xeon)."]}}